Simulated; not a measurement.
{"formula": "Ba2AuZn", "space_group": "P4/mmm", "property": "optical response and colour of a metal", "method": {"name": "r²SCAN", "program": "dft", "known_error": "In our tests on 21 metals, its reflectance near 633 nm missed the measured one by 4 percentage points in the median, but by 19 to 28 in copper, TiN and AuAl₂, and in an earlier test by 38 in VN."}, "notes": ["The spectrum is that of independent particles, without local fields or spin–orbit coupling. The free electrons' damping isn't calculated, but taken as 0.1 eV. The transitions between bands are smeared by 0.1 eV, and their lifetimes, which would smooth peaks and dips, are left out.", "A reflectance is a flat surface's at normal incidence, and the colour is that of its mirror reflection in daylight. They and ε are means over polarisations. The film is free-standing and has that mean ε, and the sunlight is AM1.5G. The sphere is far smaller than the wavelength, and a value for a range is a mean over photon energy. The dip is the lowest clear local minimum from 390 to 750 nm, and its place is only rough.", "r²SCAN puts the filled d bands of Au too high, so any transitions from them begin too low, in a true metal by some tenths of an eV.", "The lowest plasmon is taken as the first energy at which ε₁ rises through zero with an ε₂ under 2, or under 5 if that zero is sharp. The strongest peak of energy loss can lie far higher. Over 8 eV ε₁ often grazes zero, so the plasmon can be many eV wide, and another zero could have counted. Its energy hasn't been tested against measurement."], "caution": "The crystal's structure or ground state is in some doubt; see the notes after the results.", "values": {"unscreened_plasma_energy_of_free_electrons_eV": 4.61, "polarisation_of_plasmon_and_onset": "none, as they are those of the mean ε", "lowest_plasmon_eV": 8.78, "interband_onset_eV": null, "reflectance_percent": {"450 nm": 48, "550 nm": 45, "633 nm": 46, "650 nm": 51}, "permittivity_at_633_nm": {"ε1": -2.7, "ε2": 6.2}, "dip_in_reflectance": {"wavelength_nm": 580, "reflectance_percent": 40}, "interband_ε2": {"0.5 eV": 41, "0.75 eV": 16, "1 eV": 14, "1.25 eV": 15, "1.5 eV": 12, "2 eV": 6.2, "3 eV": 3.4, "5 eV": 4.1}, "plasmonic_quality_−ε1/ε2_at_633_nm": 0.44, "colour_CIELAB": {"L*": 73, "a*": -4, "b*": -2, "C*": 5}, "sunlight_absorbed_by_an_opaque_piece_percent": 41, "daylight_through_a_10_nm_film_percent": 46, "width_of_hyperbolic_range_eV": 0.0, "absorption_of_a_small_sphere_in_water_um2_per_um3": {"400 to 700 nm": 41, "700 to 1350 nm": 9.1}, "mean_interband_ε2_from_800_to_2500_nm": 17}, "structure": {"cell": {"a": 4.035, "c": 8.056}, "sites": [["Ba", "2g", 0, 0, 0.2439], ["Au", "1c", 0.5, 0.5, 0], ["Zn", "1d", 0.5, 0.5, 0.5]], "relaxed_in": "r²SCAN", "starting_structure": "a calculated one from the Alexandria database"}, "ground_state": {"method": "r²SCAN", "program": "dft", "energy_above_hull_meV_per_atom": 50, "magnetic_order": "none"}, "notes_on_the_results": {"notes": ["The free electrons' plasma energy is 4.61 eV (4.6 across c and 4.7 along c). The mean ε₁ first rises through zero at 3.10 eV, but with an ε₂ of 3.5 that is too damped to count as a plasmon. With such a loss a zero counts only if its width is under a fifth of its energy, and this one's width is 1.22 eV. The lowest zero that is sharp, or has little loss, is the plasmon at 8.78 eV. By axis, the lowest plasmons are: none under 8 eV (a zero at 3.03 eV is too damped) across c and 3.20 eV along c.", "Up to 8 eV, the mean ε₂ of the transitions between bands has local peaks of 9.3 at 2.3 eV, 6.6 at 4.3 eV and 3.8 at 6.6 eV. It is already over 1 at 0.3 eV, the lowest energy that is looked at, so no onset is given. A clear window, in which it stays under 1 just above the plasmon, is looked for only where the plasmon lies under 5 eV.", "At 633 nm, depending on the polarisation, it reflects 44% across c and 51% along c, a contrast of 6 points by the unrounded values.", "Between 0.5 and 5 eV, a small sphere of it in water absorbs with its most prominent peak at 2.84 eV, where its cross-section for each volume is 69 μm² per μm³ and ε is −2.4 + 3.7i for the polarisation that absorbs most. By 5 eV that cross-section has risen further, to 111. The sphere's plasmon needs ε₁ near −3.5 and a small ε₂.", "From 3.04 eV to 3.19 eV, ε₁ is negative for one polarisation and positive for another. But to count as hyperbolic it has to be larger in size than ε₂ in both, and no such range is 0.05 eV wide. Within that stretch it comes nearest at 3.15 eV, where ε is 0.66 + 3.7i across c and −0.50 + 2.7i along c.", "The remaining notes are on the crystal's structure and ground state.", "Another structure of this formula, one from Alexandria in space group R3m, lies 44 meV per atom below the crystal."]}, "run_times": {"this_property": ["r²SCAN single point with independent-particle optics (4 atoms, 486 k-points, 74 bands, k·p interpolation between the k-points): 61 s on 4 vCPUs (Intel Xeon)."]}}